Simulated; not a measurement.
{"formula": "CuNpCl5", "space_group": "C2/c", "property": "magnetic ordering temperature, exchange couplings and magnons", "method": {"name": "r²SCAN+U+rVV10 (U = 3 eV on Cu) fit to collinear orders' energies, with a classical Monte Carlo", "program": "The DFT code and UppASD 6.0.2", "known_error": "Our tests had too few crystals with such spins to give its error."}, "notes": ["These values belong to the calculated collinear order, which may well not be the real one, and another order would have others.", "The couplings are from the energies of collinear orders, with the relaxed crystal held. 14 runs were made, in cells of up to 28 atoms. The k-meshes have 30 to 63 points.", "The Curie–Weiss temperature is much rougher than an ordering temperature, and can have the wrong sign where couplings compete.", "With the same couplings, quantum spins S would have mean-field and Curie–Weiss temperatures (S + 1)/S times as large as these classical ones.", "With a U the couplings and magnons may still be too strong. Classical spins order too low, which can hide that in the temperature.", "The remaining notes are on the crystal's structure and ground state.", "A partly filled 5f shell has several states in r²SCAN, and a calculation can end in one that is up to 0.1 eV per atom above the lowest, with another gap and another ranking of the magnetic orders.", "The ground state's moments on neptunium are the spins alone, without the orbital moments that spin–orbit coupling brings. The real moments on neptunium, and their order, may be quite different, or they may vanish.", "r²SCAN puts the filled 5f levels of neptunium too high and the empty ones too low, so the real gap may be much wider than r²SCAN's, as it was by 1.5 to 2 eV in our tests of three dioxides.", "r²SCAN+U+rVV10 can choose the wrong magnetic order, or give one to a crystal that really has none."], "caution": "The crystal's structure or ground state is in some doubt; see the notes after the results.", "structure": {"cell": {"a": 10.113, "b": 8.814, "c": 9.98, "beta": 117.99}, "sites": [["Cu", "4e", 0, 0.1451, 0.25], ["Np", "4c", 0.25, 0.25, 0], ["Cl", "4e", 0, 0.6671, 0.25], ["Cl", "8f", 0.1205, 0.312, 0.1624], ["Cl", "8f", 0.1665, 0.0311, 0.4699]], "relaxed_in": "r²SCAN+U+rVV10 (U = 3 eV on Cu)", "starting_structure": "a calculated one from the Alexandria database"}, "values": {"curie_temperature_K": null}, "ground_state": {"method": "r²SCAN+U+rVV10", "program": "dft", "energy_above_hull_meV_per_atom": 48, "magnetic_order": "ferromagnetic", "kind_of_order_is_decided_in_this_method": false}, "notes_on_the_results": {"notes": ["Because of the f moments of Np, none of the figures below is given as a value.", "They are fitted to E = −Σ J e·e over pairs of unit vectors, so a positive J favours parallel spins. There are 6 couplings, out to 8.8 Å, which take in those of longer bonds. Of the couplings, 2 are too small to tell from none, and taken as none. The fit misses the energies by 0.00 meV per spin, where those energies span 1.5 meV per spin. The spins are Np 3.0 μB, by the orders' net moments. Spin–orbit coupling is left out, and the functional describes the f moments of Np badly, so what follows may be far from the truth.", "The chief couplings in meV, each with the first atom's number of such neighbours: Np–Np +0.58 (2 at 5.18 Å), +0.02 (4 at 6.66 Å), +0.22 (2 at 6.71 Å), −0.05 (2 at 8.61 Å).", "All of one atom's couplings add up to: Np +1.56 meV.", "In the model this order is stable against every small turn, so no spiral, canting or other order lies lower.", "In a classical Monte Carlo (UppASD) it orders at 3.1 K, against 6.0 K in mean field. The Curie–Weiss temperature is +6.0 K for these classical spins.", "Magnons, by UppASD's linear spin-wave theory without anisotropy: their band is 2.0 meV wide, and the stiffness D of ħω = Dq² is 2.4 meV Å², the geometric mean of three principal values that run from 0.37 to 12. That is an exchange stiffness A of 0.02 pJ/m.", "The remaining notes are on the crystal's structure and ground state.", "The magnetic order is undecided, since the lowest states are too close to rank with confidence.", "The gap depends on the order: in r²SCAN+U+rVV10 and on the same k-points, another state, with opposed spins and no net moment, has a gap that is 0.12 eV wider."]}, "run_times": {"this_property": ["r²SCAN+U+rVV10 single point, 14 runs (spin-polarised): from 93 s (14 atoms, 63 k-points) to 7.2 min (28 atoms, 36 k-points) on 16 vCPUs, summing to 59 min.", "UppASD, classical Heisenberg Monte Carlo temperature scan with the model's ground state and spin waves (2 spins and 10 couplings per cell, supercells of some thousands of spins): 17 s on 16 vCPUs (AMD EPYC).", "Together these used 16 vCPU-hours."]}}